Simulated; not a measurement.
{"formula": "Th2OsInPb", "space_group": "P2_1/m", "property": "electric field gradients and quadrupole couplings", "method": {"name": "r²SCAN", "program": "dft", "known_error": "These runs use's own PAW data, which differ from the ground state's."}, "notes": ["The gradients are for atoms at rest. Vzz is the tensor's principal value of largest size. A coupling is the size of eQVzz/h, for the isotope's tabulated quadrupole moment Q (Stone, IAEA, INDC(NDS)-0833, 2021). A site's number counts its element's sites in the structure's order.", "Spin–orbit coupling is left out, which can move the gradients at and beside Th, Os, In and Pb. In our tests it moved some heavy elements' by next to nothing, and Bi's in Bi₂Se₃ by over half."], "caution": "Some of these results are doubtful; see the notes after them.", "values": {"sites": {"Th1": {"Vzz_1e21_V_per_m2": 20.5, "asymmetry": 0.87, "isotope": "229Th", "quadrupole_coupling_size_MHz": 1539, "highest_NQR_line_MHz": 416}, "Th2": {"Vzz_1e21_V_per_m2": -8.65, "asymmetry": 0.25, "isotope": "229Th", "quadrupole_coupling_size_MHz": 651, "highest_NQR_line_MHz": 193}, "Os": {"Vzz_1e21_V_per_m2": -38.5, "asymmetry": 0.65, "Vzz_axis": "at 22° to its shortest bond (to In)", "isotope": "189Os", "quadrupole_coupling_size_MHz": 800, "highest_NQR_line_MHz": 428}, "In": {"Vzz_1e21_V_per_m2": -14.5, "asymmetry": 0.01, "isotope": "115In", "quadrupole_coupling_size_MHz": 270, "highest_NQR_line_MHz": 45.0}, "Pb": {"Vzz_1e21_V_per_m2": -46.3, "asymmetry": 0.87}}}, "structure": {"cell": {"a": 8.028, "b": 4.244, "c": 8.984, "beta": 115.22}, "sites": [["Th", "2e", 0.0463, 0.25, 0.1917], ["Th", "2e", 0.5649, 0.25, 0.8578], ["Os", "2e", 0.2194, 0.25, 0.9488], ["In", "2e", 0.1224, 0.25, 0.6079], ["Pb", "2e", 0.6466, 0.25, 0.4876]], "relaxed_in": "r²SCAN", "starting_structure": "a calculated one from the Alexandria database"}, "ground_state": {"method": "r²SCAN", "program": "dft", "energy_above_hull_meV_per_atom": 7, "magnetic_order": "none"}, "notes_on_the_results": {"notes": ["By Löwdin's projections in the DFT code, Os's d orbitals hold 7.13 electrons, and dxy + dx²−y² − (dxz + dyz)/2 − dz² is +0.05, with z along the axis of Vzz. These counts move charge from anions to cations, so they compare only between sites with like neighbours, and to about 0.03 electron. A positive imbalance makes Vzz more positive, but uneven p orbitals, which aren't counted, often outweigh it.", "At Th1, Th2, In and Pb, a coarser mesh of k-points may change the gradient by up to a quarter, or by 0.04 × 10²¹ V/m² where it is small.", "We haven't compared a gradient at Th1, Th2, Os and Pb with measurement, so the known error doesn't cover it.", "Where the asymmetry is near 1, Vzz's sign and axis say little."]}, "run_times": {"this_property": ["r²SCAN single point with electric field gradients (10 atoms, 1,440 k-points): 62 s on 16 vCPUs (Intel Xeon).", "r²SCAN single point with electric field gradients on a coarser k-mesh as a check (10 atoms, 672 k-points): 3.6 min on 4 vCPUs (Intel Xeon).", "r²SCAN single point (10 atoms, 324 k-points): 23 s on 16 vCPUs (Intel Xeon).", "Together these used 37 vCPU-minutes."]}}